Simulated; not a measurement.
{"formula": "ScRh3B", "space_group": "Pm-3m", "property": "electric field gradients and quadrupole couplings", "method": {"name": "r²SCAN", "program": "dft", "known_error": "In our tests on 74 crystals, 83 quadrupole couplings of various elements lay typically 10% from the measured ones, and within 25% four times in five, though small ones can be far off."}, "notes": ["The gradients are for atoms at rest. Vzz is the tensor's principal value of largest size."], "values": {"sites": {"Sc": {"Vzz_1e21_V_per_m2": 0.0}, "Rh": {"Vzz_1e21_V_per_m2": -3.75, "asymmetry": 0.0, "Vzz_axis": "along ⟨100⟩ (towards a neighbouring B)"}, "B": {"Vzz_1e21_V_per_m2": 0.0}}}, "structure": {"cell": {"a": 4.092}, "sites": [["Sc", "1a", 0, 0, 0], ["Rh", "3c", 0, 0.5, 0.5], ["B", "1b", 0.5, 0.5, 0.5]], "relaxed_in": "r²SCAN", "starting_structure": "a measured one from the Crystallography Open Database"}, "ground_state": {"method": "r²SCAN", "program": "dft", "energy_above_hull_meV_per_atom": 0, "magnetic_order": "none"}, "notes_on_the_results": {"notes": ["By Löwdin's projections, Rh's d orbitals hold 8.29 electrons, and dxy + dx²−y² − (dxz + dyz)/2 − dz² is +0.35, with z along the axis of Vzz. These counts move charge from anions to cations, so they compare only between sites with like neighbours, and to about 0.03 electron. A positive imbalance makes Vzz more positive, but uneven p orbitals, which aren't counted, often outweigh it."]}, "run_times": {"this_property": ["r²SCAN single point with electric field gradients, 2 runs (5 atoms): 6 s (2,916 k-points) and 9 s (5,488 k-points) on 4 vCPUs.", "r²SCAN single point (5 atoms, 1,372 k-points): 6 s on 4 vCPUs (Intel Xeon).", "Together these used 84 vCPU-seconds."]}}